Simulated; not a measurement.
{"formula": "Cs2KLuF6", "space_group": "I4/m", "property": "electric field gradients and quadrupole couplings", "method": {"name": "r²SCAN", "program": "dft", "known_error": "In our tests on 74 crystals, 83 quadrupole couplings of various elements lay typically 10% from the measured ones, and within 25% four times in five, though small ones can be far off."}, "notes": ["The gradients are for atoms at rest. Vzz is the tensor's principal value of largest size. A coupling is the size of eQVzz/h, for the isotope's tabulated quadrupole moment Q (Stone, IAEA, INDC(NDS)-0833, 2021). A site's number counts its element's sites in the structure's order.", "Spin–orbit coupling is left out, which can move the gradients at and beside Lu. In our tests it moved some heavy elements' by next to nothing, and Bi's in Bi₂Se₃ by over half.", "The remaining notes are on the crystal's structure and ground state.", "r²SCAN puts Lu's filled 4f levels above fluorine's 2p band, so a fluoride's gap can be too narrow in r²SCAN. In our tests two Lu fluorides' gaps lay 1.2 to 1.3 eV under those with Y in place of Lu, against 0.2 to 0.3 in HSE06.", "The gap of a halide in r²SCAN is typically 25 to 35% too narrow, by our tests."], "structure": {"cell": {"a": 6.608, "c": 9.403}, "sites": [["Cs", "4d", 0, 0.5, 0.25], ["K", "2a", 0, 0, 0], ["Lu", "2b", 0, 0, 0.5], ["F", "4e", 0, 0, 0.2734], ["F", "8h", 0.2482, 0.2988, 0]], "relaxed_in": "r²SCAN", "starting_structure": "a calculated one from the Alexandria database"}, "values": {"sites": {"Cs": {"Vzz_1e21_V_per_m2": -1.55, "asymmetry": 0.0, "isotope": "133Cs", "quadrupole_coupling_size_MHz": 0.128, "highest_NQR_line_MHz": 0.028}, "K": {"Vzz_1e21_V_per_m2": 0.067, "asymmetry": 0.0, "Vzz_axis": "along c (towards a neighbouring F)", "isotope": "39K", "quadrupole_coupling_size_MHz": 0.098, "highest_NQR_line_MHz": 0.049}, "Lu": {"Vzz_1e21_V_per_m2": 0.27, "asymmetry": 0.0, "isotope": "175Lu", "quadrupole_coupling_size_MHz": 22.8, "highest_NQR_line_MHz": 4.88}, "F1": {"Vzz_1e21_V_per_m2": 0.77, "asymmetry": 0.0}, "F2": {"Vzz_1e21_V_per_m2": 0.85, "asymmetry": 0.12}}}, "ground_state": {"method": "r²SCAN", "program": "dft", "energy_above_hull_meV_per_atom": 0, "magnetic_order": "none"}, "run_times": {"this_property": ["r²SCAN single point with electric field gradients (10 atoms, 200 k-points): 20 s on 4 vCPUs (Intel Xeon)."]}}